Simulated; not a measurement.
{"formula": "C30H24Cl2CuN4O2", "space_group": "P-1", "property": "magnetic ground state among collinear orders", "method": {"name": "r²SCAN+rVV10", "program": "dft", "known_error": "On insulators without a U in our tests, it told rightly whether a magnet has a net moment or is an antiferromagnet in 124 of 135, missed measured ordered moments by 0.4 μB on average, and gave an order to 9 of 22 that really have none. Its competing phases and elements may have used any of our builds. Put on one zero, their energies agreed within 0.13 meV per atom in nine of ten, but about one magnetic run in fifty ended in another state."}, "notes": ["The moments are spins alone, and a site's is that within a sphere whose radius is about 0.4 of its atom's shortest bond.", "A label such as N1 counts that element's sites, in the structure's order.", "r²SCAN binds monovalent Cu in halides too weakly against divalent Cu and the metal, by 0.3 to 0.5 eV for each Cu atom in our tests against measurement. So it makes the real CuCl, CuBr and CuI unstable, and halides with less Cu too stable.", "Without a U, the gap in r²SCAN+rVV10 of a compound with moments on an open d shell can be several times too narrow."], "caution": "Some of these results are doubtful; see the notes after them.", "values": {"magnetic_order": "ferromagnetic", "kind_of_order_is_decided_in_this_method": false, "net_moment_μB_per_formula_unit": 1.0, "magnetisation_T": 0.018, "site_moments_μB": {"N1": 0.05, "Cu": 0.58, "Cl": 0.09}, "list_of_orders": [{"order": "spins opposed in all of the Cu–Cu pairs at 8.00 Å, none at 9.06 Å and all at 9.52 Å", "energy_meV_per_magnetic_atom": -0.7}, {"order": "spins opposed in all of the Cu–Cu pairs at 8.00 Å, all at 9.06 Å and all at 9.52 Å", "energy_meV_per_magnetic_atom": -0.7}, {"order": "spins opposed in all of the Cu–Cu pairs at 8.00 Å, all at 9.06 Å and none at 9.52 Å", "energy_meV_per_magnetic_atom": -0.4}, {"order": "spins opposed in all of the Cu–Cu pairs at 8.00 Å, none at 9.06 Å and none at 9.52 Å", "energy_meV_per_magnetic_atom": -0.4}, {"order": "parallel spins", "energy_meV_per_magnetic_atom": 0}]}, "structure": {"cell": {"a": 7.996, "b": 9.058, "c": 9.518, "alpha": 75.15, "beta": 75.93, "gamma": 80.5}, "sites": [["N", "2i", 0.1043, 0.8254, 0.139], ["N", "2i", 0.2046, 0.5327, 0.9442], ["H", "2i", 0.05, 0.223, 0.3574], ["H", "2i", 0.1099, 0.2365, 0.5993], ["H", "2i", 0.1137, 0.5336, 0.7588], ["H", "2i", 0.1922, 0.347, 0.8556], ["H", "2i", 0.2242, 0.8625, 0.6485], ["H", "2i", 0.2806, 0.5717, 0.383], ["H", "2i", 0.3398, 0.4774, 0.7433], ["H", "2i", 0.3793, 0.9278, 0.1729], ["H", "2i", 0.3961, 0.2431, 0.0118], ["H", "2i", 0.4413, 0.937, 0.4129], ["H", "2i", 0.4474, 0.3133, 0.4293], ["H", "2i", 0.5102, 0.1562, 0.2412], ["Cu", "1a", 0, 0, 0], ["C", "2i", 0.0103, 0.8003, 0.406], ["C", "2i", 0.0449, 0.807, 0.5401], ["C", "2i", 0.1246, 0.6744, 0.9597], ["C", "2i", 0.1328, 0.8426, 0.2754], ["C", "2i", 0.1553, 0.6957, 0.1036], ["C", "2i", 0.2001, 0.8555, 0.5434], ["C", "2i", 0.2127, 0.4682, 0.8182], ["C", "2i", 0.2474, 0.5537, 0.1699], ["C", "2i", 0.2792, 0.4594, 0.0667], ["C", "2i", 0.2866, 0.8949, 0.2762], ["C", "2i", 0.3062, 0.5012, 0.3022], ["C", "2i", 0.3198, 0.8994, 0.4116], ["C", "2i", 0.3727, 0.3162, 0.0904], ["C", "2i", 0.3994, 0.3564, 0.3276], ["C", "2i", 0.4336, 0.267, 0.2224], ["O", "2i", 0.0402, 0.7659, 0.8783], ["Cl", "2i", 0.2703, 0.0541, 0.8672]], "relaxed_in": "r²SCAN+rVV10", "starting_structure": "a measured one from the Crystallography Open Database"}, "ground_state": {"method": "r²SCAN+rVV10", "program": "dft", "energy_above_hull_meV_per_atom": 224}, "notes_on_the_results": {"notes": ["By their coarse meshes of k-points, the list's energies can be several meV off.", "The magnetic order is undecided, since the lowest states are too close to rank with confidence. One of them has opposed spins and no net moment, and the values are for another. The spins lie 8.0 Å or more apart and hardly couple, so they would be paramagnetic at all but the lowest temperatures.", "No state is clearly lower than this one, of those found from nine collinear starts. The list's distances and energies, per Cu, are from rougher runs with fewer k-points, on the structure relaxed from parallel spins. With the full k-points, and relaxed only where that promised a gain, the best other state lies 0.5 meV per Cu lower. That is so slight that parallel spins are shown by convention. The gap depends on the order: in r²SCAN+rVV10 and on the same k-points, another state, with opposed spins and no net moment, has a gap that is 0.08 eV wider. The list leaves out further states, from −0.3 up."]}}